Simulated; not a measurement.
{"material": "amorphous SiO₂/largely crystalline HfO₂ with an oxide layer of 75% Ge and 25% Y", "family": "dipole layers between amorphous silica and largely crystalline hafnia", "design": {"dopant": "Ge", "codopant": "Y", "share": 25}, "added_cations_1e14_per_cm2": {"Ge": 5.44, "Y": 1.81}, "method": "Learned potentials made this structure. NEP89 quenched the two films, and PET-MAD relaxed them, and then, with every mass set to 25 u, melted the middle of the stack at 5000 K, held it at 3200 K for 4.5 ps, cooled it to 1400 K in 9 ps and then to 100 K, and relaxed it. r²SCAN at 500 eV (PAW, Γ point, dipole correction) then relaxed it for up to 12 steps, towards 0.12 eV/Å. Atoms tagged 0 stayed where the potentials put them, and those tagged 2 moved as one body. The undoped stacks' and crystalline oxides' values were calculated beforehand in the DFT code, with the same PAW files. A threshold shift is the vacuum step of a blank, which is the same stack with a layer of HfO₂, less this stack's.", "check_against_measurements": "This method missed its check: for six elements, differences between mean shifts were 0.32 V off, where 0.25 was allowed and predicting no change gives 0.44. That supports a large change's direction, and not its size. The other quantities are unchecked. No measured shift was compared for Ge. Measured with Y alone, in other stacks: −0.14 V for 0.1 nm of its oxide, and −0.22 V for 0.7 nm (Zheng et al., IEEE Transactions on Electron Devices, 2022).", "limits": "There is no silicon channel, gate metal or fixed charge, and the layer was put at the interface by hand. The potentials have no explicit long-range electrostatics. PET-MAD's energies favour large dipoles more than r²SCAN's do, so it probably exaggerates differences between layers. The slab's free faces can set its gap. The melt's height is fixed by an assumed volume for each oxide, which the added thickness mostly repeats.", "note": "This is one small glass. Its step scatters from glass to glass by 0.6 to 1.2 V, depending on the layer, so only the mean of many is a prediction. A state's shares are as the DFT code divides it among the atoms, and another division would give other shares.", "zero_of_the_shifts": "The blank only adds HfO₂ to HfO₂, which should shift nothing, yet its vacuum step lies 0.26 ± 0.05 V from that of the stack with no layer, for an unknown cause. So the zero of these shifts is unsure by about that much, and those from the blank were mostly more negative than the measured ones. This layer's mean shift is negative from the blank and positive from the stack with no layer, so the calculation doesn't show which way it moves a threshold.", "threshold_shift_of_all_cells_V": {"mean": -0.084, "standard_error": 0.071, "cells": 126, "mean_from_the_stack_with_no_layer": 0.177}, "r2SCAN": {"vacuum_step_hafnia_less_silica_eV": -1.358, "slab_gap_eV": 4.04, "highest_filled_state_shares": {"O": 0.93, "Si": 0.0, "Hf": 0.04, "Y": 0.03, "Ge": 0.0}, "lowest_empty_state_shares": {"O": 0.59, "Si": 0.08, "Hf": 0.04, "Y": 0.02, "Ge": 0.27}, "threshold_shift_V": -0.287, "largest_force_left_eV_per_angstrom": 0.341, "dopants": {"Ge": {"effective_coordination_number": 4.1, "oxygen_bond_angstrom": 1.764, "share_of_its_oxygens_on_Si": 0.24, "share_of_its_oxygens_on_Hf": 0.43}, "Y": {"effective_coordination_number": 4.12, "oxygen_bond_angstrom": 2.202, "share_of_its_oxygens_on_Si": 0.0, "share_of_its_oxygens_on_Hf": 0.56}}, "Si_O_Si_bridges": 45, "oxygens_on_one_Si": 6, "O_O_bonds": 0}, "structure_from_the_learned_potentials": {"cell_angstrom": [10.5, 10.5, 29.0], "elements": "O O O O O O Si Si Si O O O Si O Si Si Si Si O O O O O Si O O O Si O O Si O O O Si O O O Si O O Si O O O O O Si Si O Si O O O O O Si O O Si O Si O Si Si Si O O Si O O O O Hf Hf O Hf Hf O O Hf O O O Hf O O O O O O O Hf O Hf O O O O O Hf Hf O O O Hf Hf Hf O Hf O Hf O O O Hf O Hf O O O O O Hf O O O O O Hf O O Hf O Hf O O O Hf O O Hf Hf O O Y O Ge O Y O O O Ge O O O O Ge O Ge O O O Ge Ge O", "tags": "11001100000011010001100001110101101101101100000100001011100001010101011112222112122221212122212121222122211211112112121221211112221211111111221211111111111111111111111", "positions_angstrom": [[0.326, 5.828, 12.15], [3.032, 2.636, 10.955], [2.245, 6.961, 5.892], [9.739, 0.756, 5.106], [1.008, 1.023, 11.112], [7.311, 10.167, 9.841], [4.377, 3.445, 6.674], [8.325, 4.834, 6.454], [2.793, 5.748, 6.821], [3.972, 4.904, 6.042], [1.731, 2.239, 8.744], [9.006, 8.667, 5.434], [5.047, 10.423, 12.124], [5.015, 6.424, 12.946], [6.05, 4.673, 8.682], [7.756, 0.305, 11.273], [5.438, 9.182, 6.51], [8.047, 7.608, 6.231], [8.058, 1.578, 6.877], [4.414, 1.146, 12.946], [3.785, 7.505, 10.717], [2.16, 9.079, 7.643], [0.265, 2.458, 6.682], [9.608, 6.411, 8.465], [4.755, 3.789, 8.234], [7.176, 3.9, 9.535], [2.616, 7.191, 13.225], [0.271, 10.068, 11.22], [3.973, 8.956, 5.835], [8.527, 4.294, 11.718], [6.451, 1.424, 6.754], [7.731, 1.914, 11.205], [3.805, 3.718, 13.155], [10.213, 9.863, 7.313], [9.964, 4.869, 11.151], [0.453, 3.628, 10.689], [1.187, 9.284, 5.236], [5.578, 6.054, 9.35], [3.847, 2.284, 13.97], [9.506, 5.06, 7.567], [9.538, 5.917, 9.979], [4.054, 3.765, 11.543], [5.422, 9.258, 8.153], [1.712, 4.614, 7.293], [3.032, 2.526, 6.56], [6.487, 8.022, 6.104], [5.645, 2.652, 6.042], [3.994, 6.287, 9.655], [9.346, 2.083, 6.016], [3.34, 6.514, 8.133], [2.411, 8.58, 6.107], [6.914, 4.845, 7.301], [6.657, 10.344, 12.377], [8.411, 7.38, 7.84], [0.476, 9.433, 9.76], [9.228, 10.295, 11.624], [1.531, 2.399, 10.378], [0.404, 7.352, 8.236], [8.251, 6.157, 5.517], [1.647, 2.975, 7.315], [6.047, 0.08, 5.951], [3.967, 7.528, 12.355], [5.942, 1.275, 8.287], [7.272, 3.442, 11.072], [10.173, 9.781, 5.692], [5.835, 10.428, 9.203], [8.738, 3.546, 5.533], [4.837, 0.074, 10.492], [0.667, 8.96, 8.257], [4.384, 9.055, 12.685], [0.768, 8.907, 12.272], [4.787, 2.337, 15.281], [0.202, 7.074, 14.546], [2.051, 4.505, 22.362], [9.048, 4.499, 22.368], [0.3, 0.363, 22.07], [0.305, 7.088, 23.463], [7.33, 8.138, 19.762], [5.678, 4.3, 20.178], [7.302, 5.614, 22.083], [6.351, 3.058, 16.197], [7.302, 0.365, 22.077], [5.554, 5.945, 23.894], [0.284, 3.085, 21.879], [3.801, 1.835, 23.463], [4.219, 9.253, 18.082], [2.05, 0.695, 23.88], [0.284, 4.29, 18.303], [5.548, 3.133, 23.847], [2.16, 9.462, 20.038], [2.06, 8.388, 23.826], [3.818, 8.337, 21.875], [0.296, 1.837, 23.462], [8.939, 4.215, 20.161], [3.809, 7.09, 23.462], [1.944, 6.002, 16.45], [9.055, 8.386, 23.84], [5.598, 6.951, 19.964], [2.055, 5.948, 23.886], [2.043, 3.135, 23.829], [5.555, 9.75, 22.358], [0.382, 8.22, 19.779], [9.051, 0.69, 23.888], [3.804, 0.365, 22.068], [5.559, 8.387, 23.838], [7.195, 2.91, 19.676], [5.515, 0.278, 18.649], [5.554, 4.499, 22.371], [0.338, 6.818, 18.364], [3.655, 2.738, 19.734], [2.019, 4.198, 20.229], [5.55, 5.535, 18.532], [5.546, 0.69, 23.886], [0.128, 9.815, 18.43], [9.012, 7.008, 20.001], [7.299, 1.836, 23.47], [10.258, 1.308, 14.669], [9.05, 9.749, 22.361], [5.521, 1.709, 20.13], [9.058, 5.943, 23.892], [3.809, 3.086, 21.882], [9.025, 9.512, 20.249], [3.806, 5.612, 22.078], [2.047, 0.24, 17.962], [7.442, 9.734, 18.35], [7.233, 4.282, 18.073], [5.695, 3.588, 11.512], [9.042, 3.133, 23.846], [7.297, 3.083, 21.885], [2.053, 9.754, 22.355], [7.313, 6.875, 18.042], [0.301, 5.611, 22.077], [3.836, 8.121, 19.754], [1.804, 1.712, 19.712], [0.251, 2.934, 19.778], [9.139, 1.155, 17.237], [5.766, 4.962, 15.709], [1.354, 1.871, 17.015], [2.051, 5.535, 18.548], [3.816, 1.302, 18.261], [0.299, 8.336, 21.877], [7.307, 7.09, 23.469], [9.103, 5.614, 18.507], [7.308, 8.334, 21.88], [7.696, 2.195, 15.142], [3.386, 7.884, 16.253], [3.831, 6.713, 18.118], [9.035, 0.14, 18.687], [9.006, 1.667, 19.693], [7.947, 7.756, 15.88], [2.156, 9.552, 16.456], [6.55, 1.87, 17.856], [3.851, 4.215, 18.357], [0.988, 2.327, 15.373], [5.582, 9.481, 20.255], [9.344, 5.91, 16.458], [2.337, 1.917, 14.359], [0.516, 4.016, 15.069], [5.894, 6.282, 14.489], [8.323, 9.742, 15.301], [0.879, 7.288, 12.944], [5.462, 7.656, 15.546], [3.57, 5.032, 10.626], [7.559, 6.563, 14.196], [8.804, 0.866, 15.537], [0.398, 5.663, 15.65], [2.147, 6.937, 20.024]]}, "structure_after_r2SCAN": {"cell_angstrom": [10.5, 10.5, 29.0], "elements": "O O O O O O Si Si Si O O O Si O Si Si Si Si O O O O O Si O O O Si O O Si O O O Si O O O Si O O Si O O O O O Si Si O Si O O O O O Si O O Si O Si O Si Si Si O O Si O O O O Hf Hf O Hf Hf O O Hf O O O Hf O O O O O O O Hf O Hf O O O O O Hf Hf O O O Hf Hf Hf O Hf O Hf O O O Hf O Hf O O O O O Hf O O O O O Hf O O Hf O Hf O O O Hf O O Hf Hf O O Y O Ge O Y O O O Ge O O O O Ge O Ge O O O Ge Ge O", "tags": "11001100000011010001100001110101101101101100000100001011100001010101011112222112122221212122212121222122211211112112121221211112221211111111221211111111111111111111111", "positions_angstrom": [[0.338, 5.884, 12.084], [3.039, 2.702, 10.912], [2.245, 6.961, 5.892], [9.739, 0.756, 5.106], [0.998, 1.1, 11.091], [7.291, 10.162, 9.832], [4.377, 3.445, 6.674], [8.325, 4.834, 6.454], [2.793, 5.748, 6.821], [3.972, 4.904, 6.042], [1.731, 2.239, 8.744], [9.006, 8.667, 5.434], [5.001, 10.528, 12.082], [5.01, 6.595, 12.772], [6.05, 4.673, 8.682], [7.715, 0.318, 11.258], [5.438, 9.182, 6.51], [8.047, 7.608, 6.231], [8.058, 1.578, 6.877], [4.433, 1.288, 12.894], [3.736, 7.603, 10.611], [2.16, 9.079, 7.643], [0.265, 2.458, 6.682], [9.608, 6.411, 8.465], [4.755, 3.789, 8.234], [7.17, 3.903, 9.541], [2.575, 7.3, 13.136], [0.25, 10.166, 11.171], [3.973, 8.956, 5.835], [8.533, 4.299, 11.717], [6.451, 1.424, 6.754], [7.655, 1.925, 11.203], [3.717, 3.854, 13.092], [10.213, 9.863, 7.313], [9.952, 4.888, 11.128], [0.461, 3.684, 10.647], [1.187, 9.284, 5.236], [5.587, 6.065, 9.345], [3.933, 2.458, 13.924], [9.506, 5.06, 7.567], [9.493, 5.938, 9.977], [4.036, 3.848, 11.503], [5.422, 9.258, 8.153], [1.712, 4.614, 7.293], [3.032, 2.526, 6.56], [6.487, 8.022, 6.104], [5.645, 2.652, 6.042], [4.007, 6.337, 9.624], [9.346, 2.083, 6.016], [3.34, 6.514, 8.133], [2.411, 8.58, 6.107], [6.914, 4.845, 7.301], [6.599, 10.344, 12.339], [8.411, 7.38, 7.84], [0.463, 9.479, 9.74], [9.207, 10.356, 11.582], [1.537, 2.456, 10.357], [0.404, 7.352, 8.236], [8.251, 6.157, 5.517], [1.647, 2.975, 7.315], [6.047, 0.08, 5.951], [3.917, 7.663, 12.238], [5.942, 1.275, 8.287], [7.255, 3.466, 11.082], [10.173, 9.781, 5.692], [5.823, 10.437, 9.19], [8.738, 3.546, 5.533], [4.811, 0.153, 10.451], [0.667, 8.96, 8.257], [4.218, 9.208, 12.6], [0.792, 9.043, 12.227], [5.048, 2.66, 15.054], [0.079, 7.256, 14.344], [2.044, 4.856, 21.802], [9.041, 4.85, 21.809], [0.292, 0.715, 21.511], [0.297, 7.44, 22.904], [7.333, 8.494, 19.186], [5.63, 4.624, 19.574], [7.295, 5.965, 21.524], [6.656, 3.43, 15.78], [7.295, 0.716, 21.518], [5.546, 6.296, 23.335], [0.276, 3.436, 21.32], [3.793, 2.187, 22.904], [4.056, 9.729, 17.617], [2.042, 1.047, 23.321], [0.313, 4.677, 17.804], [5.541, 3.484, 23.288], [2.134, 9.816, 19.5], [2.052, 8.74, 23.267], [3.811, 8.689, 21.315], [0.288, 2.188, 22.903], [8.97, 4.536, 19.647], [3.802, 7.442, 22.903], [1.929, 6.176, 15.966], [9.048, 8.737, 23.281], [5.613, 7.297, 19.269], [2.048, 6.3, 23.327], [2.035, 3.486, 23.27], [5.547, 10.101, 21.799], [0.315, 8.559, 19.226], [9.044, 1.042, 23.328], [3.796, 0.716, 21.509], [5.552, 8.738, 23.278], [7.214, 3.268, 19.19], [5.502, 0.662, 18.122], [5.547, 4.851, 21.811], [0.254, 7.236, 17.728], [3.719, 3.137, 19.209], [2.031, 4.542, 19.679], [5.498, 5.869, 17.833], [5.538, 1.041, 23.326], [0.104, 10.186, 17.932], [9.016, 7.349, 19.538], [7.291, 2.188, 22.911], [10.439, 1.463, 14.278], [9.043, 10.101, 21.802], [5.544, 2.023, 19.628], [9.05, 6.294, 23.332], [3.801, 3.437, 21.322], [8.992, 9.862, 19.697], [3.799, 5.964, 21.519], [2.15, 0.491, 17.645], [7.414, 10.132, 17.825], [7.314, 4.642, 17.607], [5.68, 3.673, 11.521], [9.034, 3.485, 23.286], [7.289, 3.434, 21.326], [2.045, 10.105, 21.795], [7.489, 7.29, 17.448], [0.293, 5.962, 21.518], [3.833, 8.459, 19.198], [1.928, 2.033, 19.368], [0.34, 3.191, 19.165], [9.065, 1.512, 16.681], [5.78, 5.376, 15.6], [1.15, 2.216, 16.927], [2.054, 5.887, 18.057], [3.834, 1.745, 17.718], [0.291, 8.687, 21.318], [7.299, 7.441, 22.91], [9.085, 5.922, 18.07], [7.301, 8.686, 21.32], [7.838, 2.515, 14.549], [3.107, 8.207, 15.661], [3.754, 7.115, 17.559], [9.018, 0.509, 18.138], [9.03, 2.021, 19.144], [8.469, 7.991, 15.4], [2.004, 9.92, 16.042], [6.61, 2.252, 17.388], [3.808, 4.624, 17.813], [1.004, 2.494, 15.203], [5.567, 9.807, 19.688], [9.269, 5.847, 15.993], [2.543, 2.027, 14.563], [0.576, 4.121, 14.637], [5.853, 6.687, 14.342], [8.428, 9.999, 14.766], [0.848, 7.399, 12.778], [5.199, 8.024, 15.202], [3.549, 5.113, 10.602], [7.504, 6.895, 13.941], [8.869, 1.131, 14.984], [0.37, 5.7, 15.327], [2.082, 7.315, 19.483]]}, "run_times": ["melt and quench of 2 cells with the learned potential PET-MAD, 64 runs (167 atoms): 2,322 to 6,673 s each on 4 vCPUs (AMD EPYC, Intel Xeon).", "r²SCAN relaxation, 127 runs (167 atoms): 107 to 737 s each on 16 vCPUs (AMD EPYC, Intel Xeon).", "HSE06 single point, 4 runs (167 atoms): 471 to 529 s each on 16 vCPUs (AMD EPYC)."]}